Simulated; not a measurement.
{"formula": "NaRhSeS", "space_group": "R3m", "property": "band gap", "method": {"name": "HSE06, without phonons or spin–orbit coupling, but for the values that name the coupling", "program": "dft", "known_error": "In our tests on 13 compounds of Ru, Rh or Os without moments, to which it gave under 2.3 eV, HSE06's gap was always wider than the measured one, by 0.35 eV on average."}, "notes": ["HSE06's band edges were sought on its k-mesh, at points where the ground state's bands lie at or near their edges, and where its own levels pointed to a narrower gap. So a place that symmetry doesn't fix is usually taken from those bands, and is only rough.", "Coordinates of k are in the reciprocal axes of the conventional cell."], "values": {"band_gap_eV": 1.76, "gap_type": "indirect", "valence_top_at": "near k = (0.06, 0.11, 1.44)", "conduction_bottom_at": "near k = (0, 0.26, 0.97)", "least_direct_gap_eV": 1.95, "least_direct_gap_at": "near k = (0, 0.24, 0.99)", "band_gap_with_spin_orbit_eV": 1.72}, "structure": {"cell": {"a": 3.674, "c": 19.879}, "sites": [["Na", "3a", 0, 0, 0], ["Rh", "3a", 0, 0, 0.1572], ["Se", "3a", 0, 0, 0.5559], ["S", "3a", 0, 0, 0.764]], "relaxed_in": "r²SCAN", "starting_structure": "a calculated one from the Alexandria database"}, "ground_state": {"method": "r²SCAN", "program": "dft", "energy_above_hull_meV_per_atom": 38, "band_gap_eV": 0.96, "magnetic_order": "none"}, "notes_on_the_results": {"notes": ["At their nearest, the two edges' k-points lie 0.30 Å⁻¹ apart.", "The gap with spin–orbit coupling is HSE06's, less the 0.04 eV that the coupling takes from the gap in r²SCAN on this structure."]}, "run_times": {"this_property": ["HSE06 single point with band energies (4 atoms, 256 k-points, bands at 5 k-points): 32 s on 16 vCPUs (Intel Xeon).", "r²SCAN+SOC single point with band energies (4 atoms, 108 k-points, with a search for the band edges over many further k-points): 26 s on 4 vCPUs (Intel Xeon).", "Together these used 10 vCPU-minutes.", "Of these, the runs added for a study of the band edges with spin–orbit coupling (methods run: r²SCAN+SOC) used 1.7 vCPU-minutes.", "A calculation may also rest on runs that weren't added for it."]}}